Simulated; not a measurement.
{"material": "amorphous Ge₁₆Se₆₄Te₂₀", "family": "infrared chalcogenide glasses", "design": {"base": "Se", "second": "Te", "second_percent": 20, "third": "Ge", "third_percent": 16, "fourth": null, "fourth_percent": 0}, "nominal_atomic_percent": {"Ge": 16.0, "Se": 64.0, "Te": 20.0}, "method": "One cell of this glass, which learned potentials quenched from the melt and DFT then relaxed. One cell's values scatter about the glass's. The melts were cooled under a load, which was chosen to bring six trial glasses near their measured densities. So fast a quench leaves more disorder than a real glass has, and the composition may really crystallise or unmix. VASP then calculated the cells in r²SCAN+rVV10 at one k-point, without spin. A cell counts as relaxed if no force is over 0.15 eV/Å. A learned potential proposes how the ions follow a strain or a field, and directions in which it slides are pinned. That can leave one cell's modulus a fifth too high. The moduli are Voigt's averages, an upper bound. Neighbours are counted within 0.4 Å of the sum of their covalent radii but not across four-membered rings, and their means are over the atoms. The mean bond length averages each kind of bond's median. The formation energy is from the elements' crystals and molecules, whose runs had their own cutoff and k-meshes, with no correction. The electrons' responses are plain r²SCAN's. The spectrum is of independent electrons on a finer mesh, with the empty bands raised by HSE06's shift. Tauc's line is fitted where α is 100,000 to 400,000 per cm. The index is at 1550 nm, from that spectrum alone. The index leaves out the defects' absorption, below the Tauc gap or under 0.25 eV in r²SCAN. A nearly gapless cell's index can be a fifth from the others'.", "check_against_measurements": {"summary": "Against measurements on chalcogenide films and glasses, this method's mean error, and its root-mean-square error in a change, were: density 3% low and 4% (32 cases, and 1 with no value); Young's modulus 14% low and 20% (32 cases); index 7% high and 11% (18 cases); dielectric constant κ 4% high and 24% (8 cases, and 2 with no value); Tauc gap 22% low and 29% (27 cases). Over amorphous materials of all sorts, they were 1% high and 2% for 50 bond lengths, and 1% high and 13% for 53 coordination numbers. Between like materials the Tauc gap did no better than predicting no change. There were too few cases to judge dielectric constant κ. No formation energy or thermal conductivity was compared.", "properties": {"density": {"bar": "met", "least_change_taken_as_resolved": "10%"}, "Young's modulus": {"bar": "missed, with an error in a change of 20%, against a bar of 13% and 44% for predicting no change", "least_change_taken_as_resolved": "22%"}, "refractive index": {"bar": "missed, with an error in a change of 11%, against a bar of 3.5% and 22% for predicting no change", "least_change_taken_as_resolved": "13%"}, "mean bond length": {"bar": "missed, with an error in a change of 2.7% among films, against a bar of 2% and 22% for predicting no change", "least_change_taken_as_resolved": "4%"}, "mean coordination number": {"bar": "missed, with an error in a change of 13% (15% among films), against a bar of 10% and 69% for predicting no change", "least_change_taken_as_resolved": "17%"}}, "failed": {"Tauc gap, between like materials": "an error in a change of 29%, against a bar of 9% and 24% for predicting no change"}}, "atoms_in_the_cell": {"Ge": 16, "Se": 64, "Te": 20}, "density_g_per_cm3": 4.533, "youngs_modulus_gpa": 14.823, "mean_coordination": 2.34, "mean_bond_length_angstrom": 2.454, "formation_energy_ev_per_atom": -0.053, "bulk_modulus_gpa": 11.617, "shear_modulus_gpa": 5.757, "failures": [], "structure_from_the_learned_potential": {"cubic_cell_side_angstrom": 14.724, "positions_angstrom": {"Ge": [[8.459, 1.521, 6.439], [9.694, 7.771, 8.842], [12.239, 8.73, 6.798], [1.128, 8.3, 7.772], [2.001, 9.016, 14.152], [14.454, 0.254, 9.997], [8.673, 5.116, 2.909], [11.889, 12.178, 3.164], [11.385, 0.77, 8.141], [7.18, 5.157, 14.52], [0.327, 4.451, 4.508], [2.261, 7.807, 11.049], [0.549, 13.768, 3.464], [5.849, 12.396, 10.17], [11.945, 6.089, 4.407], [2.663, 13.937, 9.972]], "Se": [[1.107, 12.652, 1.44], [6.092, 14.436, 8.928], [9.672, 1.06, 13.331], [14.101, 4.404, 2.335], [0.657, 12.874, 9.306], [3.682, 5.199, 5.821], [11.359, 2.665, 12.772], [8.719, 1.591, 4.048], [6.768, 5.38, 4.323], [10.509, 4.241, 4.085], [10.624, 4.719, 13.665], [2.65, 2.229, 14.014], [1.017, 9.45, 9.852], [7.917, 12.138, 11.335], [8.108, 12.801, 0.875], [4.379, 8.845, 11.636], [13.274, 6.61, 2.509], [9.856, 11.821, 4.429], [6.392, 2.561, 6.882], [9.689, 8.029, 11.206], [7.937, 3.528, 1.334], [12.852, 14.603, 11.79], [1.092, 7.149, 13.004], [8.476, 5.876, 8.151], [4.898, 4.747, 14.041], [13.599, 1.59, 8.24], [4.009, 12.837, 11.607], [3.22, 8.594, 6.646], [8.551, 5.081, 12.568], [1.98, 6.186, 4.468], [14.521, 14.636, 13.603], [11.558, 13.875, 1.504], [14.43, 9.198, 6.097], [2.458, 13.773, 4.754], [6.368, 11.429, 14.712], [10.082, 2.729, 7.652], [12.579, 10.184, 2.122], [14.464, 1.168, 2.563], [5.592, 10.538, 8.708], [4.102, 3.436, 2.804], [14.456, 3.586, 11.807], [10.863, 10.211, 0.405], [11.256, 8.151, 14.142], [10.89, 14.108, 6.26], [10.781, 14.265, 10.007], [13.539, 12.731, 4.765], [2.662, 5.916, 9.659], [11.952, 7.076, 8.473], [1.173, 2.321, 5.086], [10.839, 8.087, 4.984], [1.282, 8.77, 1.654], [5.049, 3.087, 10.545], [7.236, 7.37, 0.773], [11.298, 10.688, 7.751], [0.66, 6.057, 8.325], [9.336, 7.125, 1.802], [12.106, 0.981, 2.837], [8.663, 13.971, 7.086], [3.953, 14.168, 7.947], [13.331, 5.076, 6.042], [4.371, 8.731, 13.999], [1.569, 11.064, 13.024], [9.111, 9.823, 7.746], [1.758, 1.328, 10.629]], "Te": [[5.074, 9.026, 3.45], [13.856, 11.246, 13.798], [12.167, 8.565, 11.661], [6.973, 7.757, 5.111], [8.24, 10.956, 2.656], [8.414, 1.093, 11.107], [4.836, 1.231, 5.28], [3.077, 1.324, 1.569], [2.306, 10.83, 2.817], [3.564, 5.458, 1.416], [5.49, 5.63, 11.013], [0.001, 2.485, 13.948], [12.367, 11.365, 11.498], [7.688, 10.132, 12.905], [6.061, 1.85, 12.472], [6.006, 6.483, 8.413], [6.001, 11.392, 4.5], [3.627, 11.104, 7.095], [6.76, 0.069, 3.544], [2.651, 3.176, 7.028]]}}, "structure_relaxed_by_dft": {"cubic_cell_side_angstrom": 14.754, "positions_angstrom": {"Ge": [[8.502, 1.512, 6.355], [9.815, 7.819, 8.815], [12.336, 8.687, 6.724], [1.109, 8.305, 7.902], [1.901, 9.006, 14.256], [14.485, 0.307, 9.994], [8.69, 5.087, 2.85], [11.901, 12.212, 3.045], [11.44, 0.866, 8.134], [7.145, 5.209, 14.463], [0.421, 4.376, 4.597], [2.241, 7.86, 11.156], [0.62, 13.781, 3.401], [5.885, 12.465, 10.279], [12.008, 5.951, 4.366], [2.679, 13.981, 9.982]], "Se": [[1.234, 12.652, 1.397], [6.151, 14.408, 8.911], [9.588, 1.091, 13.272], [14.344, 4.401, 2.359], [0.646, 12.967, 9.255], [3.75, 4.848, 5.976], [11.241, 2.69, 12.698], [8.668, 1.527, 3.946], [6.932, 5.359, 4.459], [10.602, 4.112, 3.845], [10.538, 4.761, 13.602], [2.417, 2.67, 14.107], [1.115, 9.584, 9.919], [7.91, 12.258, 11.531], [8.043, 12.586, 1.062], [4.321, 8.929, 11.82], [13.398, 6.551, 2.529], [9.918, 11.966, 4.427], [6.401, 2.441, 6.905], [9.756, 8.103, 11.177], [7.88, 3.559, 1.238], [12.834, 14.687, 11.756], [0.974, 7.179, 13.053], [8.583, 5.929, 8.136], [4.843, 4.908, 13.994], [13.636, 1.715, 8.28], [3.994, 12.898, 11.655], [3.237, 8.521, 6.804], [8.48, 5.157, 12.472], [2.051, 6.122, 4.926], [14.478, 0.001, 13.651], [11.621, 13.871, 1.356], [14.554, 9.18, 6.113], [2.473, 13.737, 4.767], [6.325, 11.293, 0.077], [10.106, 2.785, 7.56], [12.413, 10.124, 2.059], [14.619, 1.13, 2.432], [5.686, 10.509, 8.917], [4.142, 3.611, 2.783], [14.42, 3.662, 11.801], [10.707, 10.099, 0.334], [11.37, 8.142, 14.088], [11.035, 14.167, 6.282], [10.818, 14.348, 9.975], [13.61, 12.67, 4.613], [2.665, 5.97, 9.773], [12.086, 7.136, 8.503], [1.264, 2.231, 5.175], [10.89, 7.957, 4.965], [1.17, 8.816, 1.734], [5.079, 3.188, 10.351], [7.282, 7.396, 0.728], [11.406, 10.688, 7.6], [0.538, 6.132, 8.613], [9.361, 7.109, 1.788], [12.236, 0.948, 2.665], [8.798, 14.013, 7.079], [3.992, 14.124, 7.962], [13.358, 4.972, 6.04], [4.265, 8.695, 14.17], [1.544, 11.071, 13.092], [9.21, 9.855, 7.682], [1.771, 1.336, 10.669]], "Te": [[5.026, 8.971, 3.437], [13.898, 11.376, 13.884], [12.216, 8.742, 11.612], [7.043, 7.805, 5.047], [8.285, 10.782, 2.916], [8.263, 1.036, 11.084], [4.842, 1.214, 5.207], [3.122, 1.555, 1.462], [2.334, 10.832, 2.853], [3.62, 5.631, 1.419], [5.533, 5.712, 10.905], [14.516, 2.578, 13.968], [12.408, 11.596, 11.586], [7.663, 10.14, 12.958], [5.891, 1.905, 12.33], [6.17, 6.698, 8.394], [5.94, 11.2, 4.758], [3.734, 11.007, 7.286], [6.747, 14.646, 3.67], [2.419, 3.138, 7.292]]}}, "run_times": ["melt and quench on a learned NEP in LAMMPS, and an anneal on PET-MAD-S 1.6, 6 runs (100 atoms): 767 to 1,535 s each on 4 vCPUs (AMD EPYC, Intel Xeon).", "r²SCAN+rVV10 relaxation in VASP, 6 runs (100 atoms): 934 to 1,643 s each on 16 vCPUs (AMD EPYC).", "r²SCAN response to a field in VASP, with no result, 2 runs: 140 to 226 s each on 16 vCPUs (AMD EPYC).", "r²SCAN+rVV10 elastic constants in VASP, 6 runs (100 atoms): 1,007 to 2,092 s each on 16 vCPUs (AMD EPYC, Intel Xeon).", "HSE06 levels in VASP, 4 runs (100 atoms): 164 to 2,286 s each on 16 vCPUs (AMD EPYC, Intel Xeon).", "r²SCAN optical spectrum in VASP, 4 runs (100 atoms): 897 to 1,235 s each on 16 vCPUs (AMD EPYC).", "r²SCAN response to a field in VASP, 2 runs (100 atoms): 1,912 to 2,075 s each on 16 vCPUs (AMD EPYC).", "r²SCAN+rVV10 force constants in VASP, 2 runs (100 atoms): 409 to 508 s each on 16 vCPUs (AMD EPYC)."]}